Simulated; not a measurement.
{"formula": "Cr4AlC2P", "space_group": "P-6m2", "property": "relaxed structure and formation energy", "method": {"name": "r²SCAN", "program": "dft", "known_error": "On magnetic metals in our tests, it missed measured formation enthalpies by 0.08 eV per atom and volumes by 2% on average. Its competing phases and elements may have used any of our builds. Put on one zero, their energies agreed within 0.13 meV per atom in nine of ten, but about one magnetic run in fifty ended in another state."}, "notes": ["A learned potential took the relaxation's first steps, and DFT finished it. No distortion of lower symmetry was looked for, except any that an order of spins or orbitals brings, so the crystal may be unstable against one.", "The hull is built from a list of measured and predicted phases of these elements, in the same method. Most of those were relaxed by a learned potential and then loosely by DFT, which in a few left the potential's cell as it was.", "In our tests the cohesive energies of 22 transition metals missed by 0.4 eV per atom on average, and a compound carries its elements' errors in proportion.", "The states at the Fermi level are averaged over about 0.1 eV.", "A label such as Cr1 counts that element's sites, in the structure's order.", "Our list of phases has no other structure of this formula, so none was compared.", "r²SCAN puts the magnetic metals Cr, Fe and Co too low in energy beside many of their compounds, so one that has been made can seem unstable, most of all where that element is among its competing phases. In our tests, the formation energies of CoSb, Co₂P, Zr₂Co, HfCo₂, FeGe, FeSi and Cr₃Si lay about 0.1 to 0.2 eV per atom above measured ones, but those of Pt's alloys with Cr or Fe (CrPt₃, FePt, FePt₃ and Fe₃Pt) lay about as far below.", "r²SCAN can give a metal moments that are too large, or that the real one lacks, and can choose the wrong order."], "caution": "Some of these results are doubtful; see the notes after them.", "values": {"formation_energy_eV_per_atom": -0.153, "energy_above_hull_meV_per_atom": 61, "cohesive_energy_eV_per_atom": 4.67, "band_gap_eV": 0.0, "states_at_fermi_level_per_eV_per_atom": 0.52, "unenhanced_sommerfeld_coefficient_mJ_per_K2_per_mol_of_atoms": 1.22, "density_g_per_cm3": 5.4, "volume_Å3_per_atom": 11.15, "magnetic_order": "antiferromagnetic", "kind_of_order_is_decided_in_this_method": true, "net_moment_μB_per_formula_unit": 0.0, "dimensions_of_bonding": 3, "is_polar": false, "nearest_neighbours_Å": {"Cr–C": 1.99, "Cr–P": 2.39, "Cr–Al": 2.7}, "neighbours": {"Cr1": "3 C at 2.05 Å, 3 P at 2.39 Å and 9 Cr (3 at 2.78 and 6 at 2.93 Å) [CrC₃P₃ octahedron, angles 76 to 96°]", "Cr2": "3 C at 1.99 Å, 3 Al at 2.70 Å and 9 Cr (3 at 2.78 and 6 at 2.93 Å)", "Al": "6 Cr at 2.70 Å and 6 Al at 2.93 Å [anticuboctahedron]", "C": "6 Cr (3 at 1.99 and 3 at 2.05 Å)", "P": "6 Cr at 2.39 Å"}, "lowest_mixture_of_other_formulas": [{"formula": "Cr2P", "space_group": "P-62m", "share_of_atoms": 0.375, "formation_energy_eV_per_atom": -0.406, "structure_is_from": "the Materials Project"}, {"formula": "C", "share_of_atoms": 0.25}, {"formula": "Cr4Al", "space_group": "I4/m", "share_of_atoms": 0.208, "formation_energy_eV_per_atom": -0.113, "structure_is_from": "Alexandria"}, {"formula": "CrAl", "space_group": "Pm-3m", "share_of_atoms": 0.167, "formation_energy_eV_per_atom": -0.232, "structure_is_by_analogy": true}], "energy_above_that_mixture_meV_per_atom": 61}, "structure": {"cell": {"a": 2.934, "c": 11.969}, "sites": [["Cr", "2g", 0, 0, 0.3593], ["Cr", "2h", "1/3", "2/3", 0.1754], ["Al", "1a", 0, 0, 0], ["C", "2i", "2/3", "1/3", 0.2626], ["P", "1d", "1/3", "2/3", 0.5]], "relaxed_in": "r²SCAN", "before_relaxation": {"source": "a calculated one from the Open Quantum Materials Database", "space_group": "P-6m2", "cell": {"a": 2.903, "c": 11.918}, "sites": [["Cr", "2g", 0, 0, 0.3556], ["Cr", "2h", "1/3", "2/3", 0.1777], ["Al", "1a", 0, 0, 0], ["C", "2i", "2/3", "1/3", 0.2621], ["P", "1d", "1/3", "2/3", 0.5]]}}, "notes_on_the_results": {"notes": ["Through its 3 C and 3 P, Cr1 shares a face with 1 Cr, edges with 9 Cr, and corners with 9 Cr (Cr–C/P–Cr 138 to 177°). Through its 3 C, Cr2 shares edges with 3 Cr, and corners with 9 Cr (Cr–C–Cr 95 to 177°). That count leaves out Al.", "The formation energy is relative to antiferromagnetic bcc Cr, fcc Al, graphite and black P (measured enthalpies usually start from red P or else from white P, which lies higher).", "In its magnetic order, a distortion strains the crystal by up to 0.5% and shifts atoms by up to 0.03 Å, which is averaged out in the structure that is given."]}, "run_times": {"relaxation_and_ground_state": ["The learned potential PET-OMat, first guess at the structure, which DFT may not use (8 atoms): 9 s on 4 vCPUs (AMD EPYC).", "r²SCAN single point, 23 runs: from 8 s (8 atoms, 432 k-points, light settings) to 54 s (8 atoms, 432 k-points, spin-polarised, light settings) on 4 vCPUs (AMD EPYC), summing to 7.7 min.", "r²SCAN single point, 14 runs (spin-polarised): from 9 s (16 atoms, 216 k-points, light settings) to 97 s (32 atoms, 500 k-points) on 16 vCPUs (AMD EPYC), summing to 5.0 min.", "r²SCAN relaxation, 9 runs (spin-polarised): from 10 s (8 atoms, 432 k-points, 7 steps) to 55 s (32 atoms, 120 k-points, 6 steps) on 16 vCPUs (AMD EPYC), summing to 3.7 min.", "r²SCAN single point with band energies (32 atoms, 500 k-points, bands at 133 k-points, spin-polarised): 2.4 min on 16 vCPUs (AMD EPYC).", "Together these used 3.5 vCPU-hours."]}}